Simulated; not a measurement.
{"formula": "BaVN3", "space_group": "Cmcm", "property": "lattice thermal conductivity", "of": {"temperature_K": 300}, "method": {"name": "harmonic phonons by finite displacements in r²SCAN", "program": "Our DFT code for the forces and phonopy 4.13 for the interpolation, with our own scripts for the force constants and sums", "known_error": "In our tests of r²SCAN, 11 of 136 crystals with a measured structure had an imaginary mode, and in 7 crystals whose lowest mode was at 20i to 73i cm⁻¹, VASP's lay within 9 cm⁻¹ of it."}, "notes": ["The electrons are smeared by 0.15 eV, which weakens any anomaly that comes from the Fermi surface.", "In a metal an imaginary mode can depend on the functional: in our test on a compound without moments, one of about 70i cm⁻¹ in r²SCAN was a real 75 in PBEsol.", "The k-points can move a metal's low modes far: in our tests a denser mesh raised one by half in one metal, and made a large imaginary one real in another."], "caution": "Some of these results are doubtful; see the notes after them.", "values": {"conductivity_W_per_m_K": null}, "structure": {"cell": {"a": 4.227, "b": 12.788, "c": 5.774}, "sites": [["Ba", "4c", 0, 0.363, 0.25], ["V", "4c", 0, 0.0862, 0.25], ["N", "4a", 0, 0, 0], ["N", "8g", 0.1571, 0.6711, 0.25]], "relaxed_in": "r²SCAN", "starting_structure": "a calculated one from the Open Quantum Materials Database"}, "ground_state": {"method": "r²SCAN", "program": "our DFT code", "energy_above_hull_meV_per_atom": 65, "magnetic_order": "none"}, "notes_on_the_results": {"notes": ["No conductivity was calculated, since the Boltzmann equation needs every phonon to be real.", "The imaginary modes weren't calculated again with more k-points, although too few can make one where the bands are steep.", "There are imaginary modes at 5 of the 6 wavevectors that were calculated. The lowest calculated mode is 377i cm⁻¹ at Γ. It has 100% of its kinetic energy on N, and moves the atoms mostly along b. N moves furthest. So the crystal, as calculated, would distort at 0 K.", "The remaining notes are on the crystal's structure and ground state.", "The ground state's bands, in r²SCAN, touch or overlap only slightly, and that functional can close a real gap."]}, "run_times": {"this_property": ["Our DFT code, r²SCAN single point (10 atoms, 384 k-points): 24 s on 4 vCPUs (Intel Xeon).", "Our DFT code, r²SCAN single point, 47 runs: from 10 s (10 atoms, 384 k-points) to 2.7 min (20 atoms, 192 k-points) on 16 vCPUs, summing to 33 min.", "phonopy, phonon spectrum and thermal properties from given force constants (10 atoms): 1 s on 4 vCPUs (AMD EPYC).", "phonopy, phonon density of states from given force constants (10 atoms): 1 s on 4 vCPUs (AMD EPYC).", "Together these used 8.8 vCPU-hours."]}}